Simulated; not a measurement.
{"film": "phosphosilicate glass with one P to eight Si", "gas": "CH₄", "method": "Plane-wave PAW DFT in VASP 6.6.1, at Γ, in fixed periodic cells with one neutral molecule or atom of the gas. The learned potential PET-MAD-S 1.6, with D3, proposed the sites and paths, and chose the optimiser's steps. Any structure here was then relaxed on r²SCAN+rVV10's own forces, with a cutoff of 400 eV and VASP's standard PAW datasets for most non-metals. Those settings also gave the vibrations, and leave multiple bonds such as N₂'s about 1% too long. Energies are single points at those structures, with more accurate datasets and a cutoff of 600 eV, in r²SCAN+rVV10, rev-vdW-DF2, PBE0-D3(BJ) and r²SCAN. The last lacks long-range dispersion, and any of them may prefer another site or path than the first's. Spin is assumed to be absent. Energies have no zero-point or thermal term, unless they say so.", "cells": "The film is modelled by 5 periodic cells, with no surface, which were chosen from 12 for a low energy and a wide gap. Each was built from chosen groups, with no dangling bond, by Wooten, Winer and Weaire's bond switching on our own rough springs, at a chosen 2.2 g/cm³, so its chemistry is assumed, and a deposited film has more defects. The learned potential PET-MAD-S 1.6 then relaxed each, with or without a brief anneal, and kept whichever of 50 or more local disturbances lowered it, and r²SCAN+rVV10 relaxed it to zero stress. This case tried 5 of them, with their atoms relaxed again in VASP.", "check_against_measurements": "This case has no verdict of its own. r²SCAN+rVV10's medians, with zero-point energy, were compared with measurements by marks that were set beforehand. Plain, melt-quenched amorphous SiO₂ passes, against silica glass. For He, Ne, H₂, O₂, Ar and N₂ the barriers to diffusion are off by 0.11 eV (14%) on average, and the permeabilities, at 200 to 1,000 °C, by a factor of 5. With Kr too, the permeabilities' activation energies are off by 0.16 eV (19%). Ar's barriers are too high, and O₂'s and N₂'s too low. SiO₂ of ordinary density that was built by bond switching is too open: its permeabilities are about 30 times too high, and their activation energies just miss their mark of 25%. A looser set of four barriers to diffusion, whose real films may differ from these cells, is off by 44%, and misses its mark of 35%. He's in amorphous ZrSiO₄ is within 1%, and water's is too low by under 10% in SiO₂ and by about a quarter in porous SiCOH, but H₂'s in hydrogenated carbon is six times too high. Against membranes that probably have pores or defects, with no mark, the activation energies of He and H₂ in SiC:H are six to eight times too high, and in the most methylated SiCOH, He's is about 20% too high and CO₂'s a third of the measured one. So a deposited film may pass a gas far more easily than these cells do.", "known_errors": "These are of the barrier to permeation in r²SCAN+rVV10, with percentages of the values' mean size. A case's cells scatter by 0.42 eV (37%) on average, as a standard deviation, so a median of five is itself rough. In cells of 22 films, nearly all of light elements, eight k-points or single points in a second code (our DFT code) each moved it by under 0.01 eV (under 1%) on average. Relaxing at the final settings moved it by 0.02 eV (1%), mostly through one cell that fell by a fifth. In the learned potential, eight copies of the cell with one molecule lowered it by 0.04 eV (3%) on average, and by up to 0.12 eV, in the 20 that converged. A harder search from another seed gave the same value, to 0.03 eV, in 24 of 28 cells, a lower one in two, a higher one in one, and no path in one. ", "film_alone": {"atoms_in_a_cell": {"Si": 32, "P": 4, "O": 74}, "density_g_per_cm3": 2.31, "median_gap_at_Γ_eV": {"r²SCAN+rVV10": 5.77, "rev-vdW-DF2": 5.05, "PBE0-D3(BJ)": 7.79, "r²SCAN": 5.9}}, "definitions": "A cell's path is the lowest that was found on which the gas can go on without end, in any one direction, through the periodic film. A window is a narrow place between two voids, and a top is a maximum of the energy along a path. The barrier to permeation is the highest top's energy minus the free gas's, and is negative where the whole path lies below that. The barrier to diffusion is that top's energy minus the cell's lowest site's, for a gas that has come to equilibrium among the sites. The gas has to stay whole, with no new covalent bond, though it may bind to a metal's ion, and H₂O, NH₃, HF and H₂ to any cation. Nothing here includes pinholes, cracks, grain boundaries, pores wider than a cell or transport after a reaction, any of which can carry far more in a real film. The potential searched the windows, dropping any hop in which the gas reacts, and it alone shows that a path joins up. DFT converged those of its tops that could be the highest, and their rivals, and then relaxed to both sides of the highest. A ring is a loop of the film's bonds at that top. The gas is followed in straight lines from the top to the minima on both sides, and may cross the smallest ring well before or after the top, which counts only if that ring is still whole. A larger ring is also named if one was found around the gas at the top. A top's lowest vibration is taken for the one along the path, and is left out. The gas's vibrations are harmonic, with the film held. One whose force constant is negative or under 0.05 eV/Å² is listed as soft, and is raised to that wherever it's used. The film's strain energy is that of its atoms as they stand, with the gas taken away, minus the relaxed film's. Two of the film's atoms count as bonded up to 0.33 Å beyond their covalent radii's sum, but not a metal to a metal, Si or Ge, nor two cations that only share an edge. A bond is listed as broken or made only if their distance also changes by more than 0.5 Å.", "cells_with_a_value": 5, "doubts": ["Some of these results are doubtful; see the notes after them."], "median_barrier_to_permeation_eV": {"r²SCAN+rVV10": 1.24, "rev-vdW-DF2": 1.37, "PBE0-D3(BJ)": 1.28, "r²SCAN": 1.55}, "methods_with_dispersion_agree_on_that": {"on_the_sign": true, "spread_eV": 0.13, "as_a_percent_of_r²SCAN+rVV10's": 10}, "median_barrier_to_diffusion_eV": {"r²SCAN+rVV10": 1.55, "rev-vdW-DF2": 1.63, "PBE0-D3(BJ)": 1.59, "r²SCAN": 1.59}, "r²SCAN+rVV10's_medians_with_the_gas's_zero-point_energy_eV": {"permeation": 1.34, "diffusion": 1.58}, "rough_permeability": {"about": "By transition-state theory at each cell's highest top alone: (kT/h) × (q_top/q_gas) × exp(−E/kT) × L²/(3V) ÷ RT. E is the barrier to permeation with no zero-point energy, L the path's repeat and V the cell's volume. q_top is the partition function of the gas's vibrations there, less the lowest, and q_gas the free ideal gas's in a unit volume, both from the bottoms of their wells. Every method takes r²SCAN+rVV10's vibrations. For a dilute gas, the flux through a film is this times the difference in pressure, divided by the thickness. It leaves out other paths and tops, tunnelling, the film's own motion and any change in the film on heating. It's therefore uncertain by a power of ten at best, and by many where the barrier is high, the film is cold or the cells differ.", "median_log10_of_mol_per_m_s_Pa": {"25 °C": {"r²SCAN+rVV10": -37.8, "rev-vdW-DF2": -40.7, "PBE0-D3(BJ)": -38.8, "r²SCAN": -42.9}, "200 °C": {"r²SCAN+rVV10": -29.6, "rev-vdW-DF2": -31.4, "PBE0-D3(BJ)": -30.0, "r²SCAN": -32.8}, "400 °C": {"r²SCAN+rVV10": -25.3, "rev-vdW-DF2": -26.6, "PBE0-D3(BJ)": -25.5, "r²SCAN": -27.6}, "900 °C": {"r²SCAN+rVV10": -20.9, "rev-vdW-DF2": -21.6, "PBE0-D3(BJ)": -20.8, "r²SCAN": -22.2}}, "r²SCAN+rVV10's_in_each_cell": {"25 °C": [-45.3, -36.4, -38.7, -37.8, -37.6], "200 °C": [-34.3, -28.5, -30.1, -29.6, -29.3], "400 °C": [-28.6, -24.5, -25.6, -25.3, -25.0], "900 °C": [-22.8, -20.3, -21.0, -20.9, -20.5]}}, "by_cell": {"cell 1": {"search": "The potential tried 74 windows and relaxed 48 hops among 27 sites, in 39,777 force calls. The path repeats after 12.1 Å. DFT was run at 2 of its 5 tops, and at 3 of rival paths.", "highest_top": {"energy_above_the_free_gas_eV": {"r²SCAN+rVV10": 1.63, "rev-vdW-DF2": 1.69, "PBE0-D3(BJ)": 1.69, "r²SCAN": 1.95}, "r²SCAN+rVV10": {"it_is": "a converged saddle", "zero-point_energy_above_the_free_gas's_eV": 0.16, "gas's_wavenumbers_per_cm": [270, 300, 400, 440, 550, 1330, 1370, 1370, 1550, 1620, 3080, 3190, 3220, 3350], "gas's_bonds_Å": [1.069, 1.084, 1.084, 1.086], "nearest_contacts_Å": "H···O 2.02, H···O 2.13, H···O 2.26, H···O 2.35, H···O 2.39, H···O 2.41", "gas's_Bader_charge": -0.01, "from_its_centre_to_the_untouched_film's_nearest_atom_Å": 1.8, "film's_largest_move_Å": "O 0.99", "film's_strain_energy_eV": 0.89, "film's_bonds_changed": "none", "gas's_atoms_from_its_centre_Å": "C 0.00 0.00 0.00; H -0.55 -0.91 -0.21; H 0.40 0.47 -0.89; H 0.83 -0.22 0.66; H -0.64 0.73 0.46", "film's_atoms_within_4_Å_of_that_centre": "O 1.14 -1.78 -1.44; O 0.07 1.98 1.87; O -0.32 -0.50 2.77; O -1.18 2.20 -1.49; O -1.04 -0.76 -2.72; Si 0.57 -1.10 -2.77; O -2.59 1.52 0.70; P -0.44 1.06 2.87; O -0.62 -2.81 1.58; Si -2.61 1.79 -0.91; O 3.01 -1.29 0.43; O 1.39 0.26 -3.01; Si 2.31 -2.38 -0.55; P -2.46 -1.02 -2.08; O -2.47 -2.05 -1.06; O -3.00 0.39 -1.62; Si -1.19 -1.92 2.79; O -2.00 1.23 3.13; O 1.68 -3.52 0.40"}}, "barrier_to_diffusion_eV": {"r²SCAN+rVV10": 1.95, "rev-vdW-DF2": 1.96, "PBE0-D3(BJ)": 1.98, "r²SCAN": 1.99}, "the_step_across_that_top_in_r²SCAN+rVV10": {"gas's_move_Å": 3.7, "film's_largest_move_Å": 0.7, "smallest_ring_found_that_the_gas_passes_through": "Si₇P₂O₉", "top_above_the_minima_on_its_two_sides,_at_the_relaxations'_settings_eV": [0.38, 1.27]}}, "cell 2": {"search": "The potential tried 71 windows and relaxed 16 hops among 35 sites, in 18,544 force calls. The path repeats after 11.4 Å. DFT was run at 1 of its 4 tops, and at 0 of rival paths.", "highest_top": {"energy_above_the_free_gas_eV": {"r²SCAN+rVV10": 1.14, "rev-vdW-DF2": 1.31, "PBE0-D3(BJ)": 1.12, "r²SCAN": 1.42}, "r²SCAN+rVV10": {"it_is": "a converged saddle", "zero-point_energy_above_the_free_gas's_eV": 0.13, "gas's_wavenumbers_per_cm": [180, 230, 340, 430, 510, 1340, 1340, 1350, 1570, 1590, 3040, 3150, 3210, 3320], "gas's_bonds_Å": [1.072, 1.084, 1.085, 1.093], "nearest_contacts_Å": "H···O 2.08, H···O 2.20, H···O 2.26, H···O 2.29, H···O 2.44, H···Si 2.59", "gas's_Bader_charge": 0.01, "from_its_centre_to_the_untouched_film's_nearest_atom_Å": 2.08, "film's_largest_move_Å": "O 0.73", "film's_strain_energy_eV": 0.64, "film's_bonds_changed": "none", "gas's_atoms_from_its_centre_Å": "C 0.00 0.00 0.00; H -0.30 -0.88 -0.57; H -0.86 0.64 0.07; H 0.83 0.50 -0.51; H 0.32 -0.27 1.00", "film's_atoms_within_4_Å_of_that_centre": "O 1.24 -2.29 0.14; O -1.00 2.09 -1.42; O -2.10 -1.18 1.58; O -0.31 2.70 1.25; O -2.47 1.40 1.46; Si -0.46 3.17 -0.31; O 1.02 -1.63 2.70; Si 0.90 -2.81 1.62; O -0.67 0.08 -3.30; Si -1.35 2.15 2.37; Si -0.85 1.68 -2.97; Si -3.20 -0.02 1.47; Si 2.25 -2.58 -1.07; O 3.11 -1.22 -1.40; O -0.70 1.13 3.47; O -0.61 -3.38 1.66; O 0.97 3.62 -0.87; Si -2.05 -2.75 1.94"}}, "barrier_to_diffusion_eV": {"r²SCAN+rVV10": 1.48, "rev-vdW-DF2": 1.63, "PBE0-D3(BJ)": 1.47, "r²SCAN": 1.51}, "the_step_across_that_top_in_r²SCAN+rVV10": {"gas's_move_Å": 7.6, "film's_largest_move_Å": 0.1, "smallest_ring_found_that_the_gas_passes_through": "Si₁₀PO₁₁", "top_above_the_minima_on_its_two_sides,_at_the_relaxations'_settings_eV": [1.4, 1.54]}}, "cell 3": {"search": "The potential tried 75 windows and relaxed 69 hops among 42 sites, in 59,162 force calls. The path repeats after 11.5 Å. DFT was run at 5 of its 7 tops, and at 0 of rival paths.", "highest_top": {"energy_above_the_free_gas_eV": {"r²SCAN+rVV10": 1.27, "rev-vdW-DF2": 1.42, "PBE0-D3(BJ)": 1.28, "r²SCAN": 1.59}, "r²SCAN+rVV10": {"it_is": "a converged saddle", "zero-point_energy_above_the_free_gas's_eV": 0.14, "gas's_wavenumbers_per_cm": [210, 220, 410, 440, 510, 1330, 1350, 1380, 1570, 1610, 3070, 3190, 3250, 3250], "gas's_bonds_Å": [1.079, 1.082, 1.082, 1.089], "nearest_contacts_Å": "H···O 2.07, H···O 2.10, H···O 2.16, H···Si 2.49, H···O 2.50, H···O 2.54", "gas's_Bader_charge": 0.01, "from_its_centre_to_the_untouched_film's_nearest_atom_Å": 2.12, "film's_largest_move_Å": "O 0.71", "film's_strain_energy_eV": 0.75, "film's_bonds_changed": "none", "gas's_atoms_from_its_centre_Å": "C 0.00 0.00 0.00; H 0.00 0.18 -1.07; H -1.04 -0.04 0.32; H 0.53 0.81 0.47; H 0.50 -0.93 0.25", "film's_atoms_within_4_Å_of_that_centre": "O -0.80 2.11 1.45; O -0.18 -0.20 2.71; O 0.37 -2.38 -1.35; Si 1.50 -1.52 -2.11; O 0.94 -0.19 -2.86; O 2.67 -1.12 -1.09; Si -1.09 1.12 2.72; O -1.08 2.53 -1.60; O 2.96 1.32 -0.17; O -1.94 -1.48 -2.22; O -3.37 -0.11 -0.57; Si -1.15 -2.79 -1.66; Si 0.64 -1.55 3.01; O 0.56 -2.80 1.99; O 1.31 3.00 -1.33; P -3.10 -0.47 -1.95; O -2.64 0.70 2.54; O -1.93 -3.28 -0.37; Si 3.69 0.14 -1.04; Si 2.57 2.87 -0.31; O 2.18 -1.04 3.12; O -2.64 0.74 -2.86"}}, "barrier_to_diffusion_eV": {"r²SCAN+rVV10": 1.64, "rev-vdW-DF2": 1.76, "PBE0-D3(BJ)": 1.64, "r²SCAN": 1.68}, "the_step_across_that_top_in_r²SCAN+rVV10": {"gas's_move_Å": 1.9, "film's_largest_move_Å": 1.1, "smallest_ring_found_that_the_gas_passes_through": "Si₉PO₁₀", "top_above_the_minima_on_its_two_sides,_at_the_relaxations'_settings_eV": [0.18, 0.31]}}, "cell 4": {"search": "The potential tried 71 windows and relaxed 17 hops among 22 sites, in 19,210 force calls. The path repeats after 11.9 Å. DFT was run at 1 of its 2 tops, and at 0 of rival paths.", "highest_top": {"energy_above_the_free_gas_eV": {"r²SCAN+rVV10": 1.2, "rev-vdW-DF2": 1.37, "PBE0-D3(BJ)": 1.17, "r²SCAN": 1.5}, "r²SCAN+rVV10": {"it_is": "a converged saddle", "zero-point_energy_above_the_free_gas's_eV": 0.15, "gas's_wavenumbers_per_cm": [260, 370, 390, 480, 510, 1330, 1330, 1370, 1550, 1580, 3060, 3170, 3200, 3280], "gas's_bonds_Å": [1.079, 1.081, 1.086, 1.089], "nearest_contacts_Å": "H···O 2.01, H···Si 2.28, H···O 2.28, H···O 2.34, H···O 2.36, H···O 2.42", "gas's_Bader_charge": 0.01, "from_its_centre_to_the_untouched_film's_nearest_atom_Å": 2.23, "film's_largest_move_Å": "O 0.71", "film's_strain_energy_eV": 0.66, "film's_bonds_changed": "none", "gas's_atoms_from_its_centre_Å": "C 0.00 0.00 0.00; H -0.91 -0.57 -0.17; H 0.19 0.82 -0.68; H 0.84 -0.68 -0.11; H -0.07 0.43 0.99", "film's_atoms_within_4_Å_of_that_centre": "O 0.21 -1.67 2.04; O 2.17 0.34 1.70; O -1.03 -0.41 -2.60; O -2.35 1.29 -1.01; O 2.09 2.00 -0.26; Si -1.39 1.13 -2.30; O -0.02 1.98 -2.32; Si 1.73 -1.14 2.23; O -2.93 -0.25 1.12; P 2.78 1.53 0.93; O -1.14 -2.79 -1.48; Si -3.18 1.16 0.36; Si -1.88 -1.73 -2.40; O 0.86 -3.56 0.06; O 2.67 -2.17 1.40; Si -0.94 -2.66 2.59; O -3.25 -1.40 -1.55; O -2.81 2.39 1.35"}}, "barrier_to_diffusion_eV": {"r²SCAN+rVV10": 1.32, "rev-vdW-DF2": 1.37, "PBE0-D3(BJ)": 1.27, "r²SCAN": 1.32}, "the_step_across_that_top_in_r²SCAN+rVV10": {"gas's_move_Å": 6.5, "film's_largest_move_Å": 0.3, "smallest_ring_found_that_the_gas_passes_through": "Si₈O₈", "larger_ring_found_around_the_gas_at_the_top": "Si₉PO₁₀", "top_above_the_minima_on_its_two_sides,_at_the_relaxations'_settings_eV": [1.04, 1.29]}}, "cell 5": {"search": "The potential tried 71 windows and relaxed 23 hops among 37 sites, in 23,845 force calls. The path repeats after 11.6 Å. DFT was run at 2 of its 7 tops, and at 0 of rival paths.", "highest_top": {"energy_above_the_free_gas_eV": {"r²SCAN+rVV10": 1.24, "rev-vdW-DF2": 1.22, "PBE0-D3(BJ)": 1.31, "r²SCAN": 1.55}, "r²SCAN+rVV10": {"it_is": "a converged saddle", "zero-point_energy_above_the_free_gas's_eV": 0.11, "gas's_wavenumbers_per_cm": [200, 250, 320, 360, 400, 1330, 1330, 1350, 1550, 1560, 3050, 3170, 3180, 3190], "gas's_bonds_Å": [1.086, 1.088, 1.088, 1.088], "nearest_contacts_Å": "H···O 2.44, H···O 2.48, H···O 2.53, H···O 2.55, H···O 2.56, H···O 2.63", "gas's_Bader_charge": 0.01, "from_its_centre_to_the_untouched_film's_nearest_atom_Å": 2.82, "film's_largest_move_Å": "O 1.57", "film's_strain_energy_eV": 1.25, "film's_bonds_changed": {"made": {"Si–O": 1}}, "gas's_atoms_from_its_centre_Å": "C 0.00 0.00 0.00; H -0.77 -0.77 -0.02; H 0.98 -0.48 -0.05; H -0.07 0.57 0.92; H -0.14 0.67 -0.85", "film's_atoms_within_4_Å_of_that_centre": "O -0.21 -1.61 -2.45; O 1.73 0.32 -2.44; O -1.80 2.28 0.92; O 2.51 1.72 -0.20; O -0.92 -0.93 2.82; O -2.88 -0.15 1.24; O -2.80 0.96 -1.13; O 0.31 -3.13 -0.42; O 0.35 3.21 0.09; O 1.55 0.10 2.83; O 1.19 -2.31 1.95; Si -2.97 1.25 0.48; Si 0.67 -1.23 3.02; Si 1.14 -1.02 -3.14; Si 1.87 2.93 0.68; Si 2.70 1.45 -1.80; Si -2.39 -1.28 2.30; Si -0.46 -3.08 -1.83; O 1.71 2.55 2.22; Si 0.83 -3.58 1.03; P -0.94 3.61 0.88; O -2.28 -2.74 1.62; Si 1.24 1.57 3.40"}}, "barrier_to_diffusion_eV": {"r²SCAN+rVV10": 1.55, "rev-vdW-DF2": 1.48, "PBE0-D3(BJ)": 1.59, "r²SCAN": 1.59}, "the_step_across_that_top_in_r²SCAN+rVV10": {"gas's_move_Å": 0.1, "film's_largest_move_Å": 2.4, "top_above_the_minima_on_its_two_sides,_at_the_relaxations'_settings_eV": [0.81, 1.06]}}}, "notes_on_the_results": {"doubts": ["Across cell 5's highest top the gas's centre moves only 0.1 Å, so there it only turns or shifts, and a lower path may avoid that.", "At cell 5's highest top, the film has settled 0.36 eV below its first form, even with the gas taken out, so that energy counts from the settled film.", "In cell 5, r²SCAN+rVV10 confirmed no saddle at 1 of the path's tops, and slid well aside and below the proposal there, so the value may be too low."]}, "run_times": ["r²SCAN+rVV10 relaxation and vibrations of the free gas, in VASP (5 atoms): 632 s on 16 vCPUs (Intel Xeon).", "single points in r²SCAN+rVV10, then rev-vdW-DF2, then r²SCAN, then PBE0-D3(BJ), in VASP, 17 runs (5 to 115 atoms): 166 to 2,009 s each on 16 vCPUs (AMD EPYC, Intel Xeon).", "r²SCAN+rVV10 relaxation of the film alone, in VASP, 10 runs (110 atoms): 235 to 750 s each on 16 vCPUs (AMD EPYC, Intel Xeon).", "the search for sites and paths with the learned potential PET-MAD-S 1.6, 5 runs (115 atoms): 3,533 to 10,033 s each on 16 vCPUs (AMD EPYC).", "r²SCAN+rVV10 relaxation of the gas at a site, in VASP, 17 runs (115 atoms): 146 to 439 s each on 16 vCPUs (AMD EPYC, Intel Xeon).", "r²SCAN+rVV10 search for the saddle at a top, in VASP, 14 runs (115 atoms): 344 to 1,674 s each on 16 vCPUs (AMD EPYC, Intel Xeon).", "r²SCAN+rVV10 relaxations from both sides of the highest top, in VASP, 5 runs (115 atoms): 871 to 3,189 s each on 16 vCPUs (AMD EPYC, Intel Xeon).", "single points in r²SCAN+rVV10, in VASP, 10 runs (110 atoms): 182 to 479 s each on 16 vCPUs (AMD EPYC, Intel Xeon).", "r²SCAN+rVV10 vibrations of the gas in the held film, in VASP, 10 runs (115 atoms): 1,108 to 1,793 s each on 16 vCPUs (AMD EPYC, Intel Xeon)."]}